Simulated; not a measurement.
{"formula": "Cs3(B12H12)Br", "space_group": "R-3m", "property": "Seebeck coefficient against doping and temperature", "of": {"carriers": "electrons"}, "method": {"name": "Boltzmann equation at a constant relaxation time, on r²SCAN's bands with spin–orbit coupling", "program": "The DFT code and BoltzTraP2 26.3.1", "known_error": "In our only tests with gaps over 1 eV in r²SCAN, on three oxides and TiCoSb, whose gaps reach 2.2 eV, it fell short of all 14 measured coefficients, typically by a third."}, "notes": ["BoltzTraP2 interpolated the bands from 94 k-points that symmetry leaves distinct, and misses further points near the edges by about 1 meV.", "Each mass is that of one parabolic band with as many electrons and the same conductivity or Seebeck coefficient.", "The values without an axis are for grains of all orientations side by side.", "While one sign of carrier conducts, the coefficient depends on how the relaxation time changes with energy, and not on its length. The second set of values has scattering in proportion to the density of states, which in doped crystals missed measurements by more, nearly always falling short, and sometimes had the wrong sign.", "Doping only moves the Fermi level in the static crystal's bands, which is crude at 10²¹ per cm³. Phonon drag and polarons are left out, and whether the crystal can be so doped or so heated isn't calculated.", "The remaining notes are on the crystal's structure and ground state.", "The gap in r²SCAN is typically 20 to 30% too narrow, by our tests."], "caution": "Some of these results are doubtful; see the notes after them.", "structure": {"cell": {"a": 10.498, "c": 11.839}, "sites": [["Cs", "9d", 0.5, 0, 0.5], ["B", "18h", 0.0564, 0.9436, 0.3866], ["B", "18h", 0.0912, 0.9088, 0.5269], ["H", "18h", 0.0966, 0.9034, 0.3067], ["H", "18h", 0.1559, 0.8441, 0.5469], ["Br", "3a", 0, 0, 0]], "relaxed_in": "r²SCAN", "starting_structure": "a calculated one from the Materials Project"}, "values": {"net_doping_per_cm3": [1e+18, 1e+19, 1e+20, 1e+21], "seebeck_coefficient_microvolt_per_K": {"300 K": [-381, -192, -62, null], "600 K": [-479, -285, -128, -60], "900 K": [-551, -356, -186, -82]}, "seebeck_coefficient_with_scattering_by_density_of_states_microvolt_per_K": {"300 K": [-331, -150, -25, null], "600 K": [-418, -224, -57, -11], "900 K": [-469, -273, -95, -15]}, "seebeck_coefficient_by_axis_microvolt_per_K": {"a": {"300 K": [-381, -193, -62, null], "600 K": [-478, -284, -126, -55], "900 K": [-549, -354, -182, -76]}, "c": {"300 K": [-380, -192, -63, null], "600 K": [-480, -287, -132, -69], "900 K": [-557, -362, -194, -95]}}, "conductivity_over_relaxation_time_1e18_per_ohm_m_s": {"300 K": [0.067, 0.66, 6.2, null], "600 K": [0.064, 0.63, 6.0, 46], "900 K": [0.06, 0.6, 5.6, 44]}, "conductivity_over_relaxation_time_by_axis_1e18_per_ohm_m_s": {"a": {"300 K": [0.071, 0.7, 6.6, null], "600 K": [0.068, 0.67, 6.3, 46], "900 K": [0.063, 0.63, 5.9, 43]}, "c": {"300 K": [0.059, 0.58, 5.5, null], "600 K": [0.056, 0.56, 5.3, 46], "900 K": [0.054, 0.53, 5.1, 45]}}, "fermi_level_above_the_conduction_band_bottom_eV": {"300 K": [-0.05, 0.02, 0.18, null], "600 K": [-0.15, -0.03, 0.15, 0.5], "900 K": [-0.29, -0.1, 0.12, 0.48]}, "conductivity_mass_in_electron_masses": {"300 K": [0.42, 0.43, 0.46, null], "600 K": [0.44, 0.44, 0.47, 0.62], "900 K": [0.47, 0.47, 0.5, 0.65]}, "seebeck_mass_in_electron_masses": {"300 K": [0.42, 0.42, 0.45, null], "600 K": [0.45, 0.45, 0.53, 1.0], "900 K": [0.52, 0.53, 0.61, 0.96]}, "highest_power_factor_over_relaxation_time_1e10_W_per_m_K2_s": {"300 K": 4.7, "600 K": 16, "900 K": 31}, "doping_at_that_power_factor_per_cm3": {"300 K": 9e+20, "600 K": 9e+20, "900 K": 7e+20}, "seebeck_coefficient_at_that_power_factor_microvolt_per_K": {"300 K": -33, "600 K": -64, "900 K": -97}, "with_a_coefficient_of_at_least_100_microvolt_per_K": {"highest_power_factor_over_relaxation_time_1e10_W_per_m_K2_s": {"300 K": 2.7, "600 K": 12, "900 K": 31}, "doping_at_that_power_factor_per_cm3": {"300 K": 2e+19, "600 K": 2e+20, "900 K": 6e+20}, "seebeck_coefficient_at_that_power_factor_microvolt_per_K": {"300 K": -130, "600 K": -101, "900 K": -101}}, "gap_of_these_bands_eV": 5.27}, "ground_state": {"method": "r²SCAN", "program": "dft", "energy_above_hull_meV_per_atom": 0, "magnetic_order": "none"}, "notes_on_the_results": {"notes": ["The bands have a gap of 5.27 eV, against a gap of 5.40 eV without spin–orbit coupling.", "Within 0.3 eV of their bottom, the conduction bands have minima at Γ (one valley) and at the zone-boundary point k = (0, 1, 0.5) (one valley, 0.23 eV higher). Here k is in the reciprocal axes of the conventional cell. Valleys with a barrier of under 15 meV between them count as one.", "A null Seebeck coefficient at one doping is where the Fermi level would lie over 0.5 eV beyond the gap, which wasn't calculated.", "The highest power factor is sought among the dopings of 10¹⁷ to 10²¹ per cm³ that give the coefficient the carriers' own sign, and leave the Fermi level within 0.5 eV of the gap. At 300 K it is still rising at one of those limits. At 300, 600 and 900 K its coefficient is under 100 μV/K in size, so the carriers' own conduction of heat would leave a poor thermoelectric."]}, "run_times": {"this_property": ["r²SCAN+SOC single point with band energies, 3 runs (28 atoms, 32 k-points): from 11 s (bands at 12 k-points) to 33 s (bands at 95 k-points) on 16 vCPUs (AMD EPYC), summing to 57 s.", "BoltzTraP2, band interpolation and Boltzmann transport (28 atoms, 16 bands, 94 irreducible k-points): 5 s on 4 vCPUs (AMD EPYC).", "BoltzTraP2, band interpolation and search for valleys (28 atoms, 16 bands, 94 irreducible k-points): 2 s on 4 vCPUs (AMD EPYC).", "Together these used 16 vCPU-minutes."]}}